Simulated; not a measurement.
{"formula": "SnP4O11", "space_group": "Cmce", "property": "electric field gradients and quadrupole couplings", "method": {"name": "r²SCAN", "program": "dft", "known_error": "In our tests on 74 crystals, 83 quadrupole couplings of various elements lay typically 10% from the measured ones, and within 25% four times in five, though small ones can be far off."}, "notes": ["The gradients are for atoms at rest. Vzz is the tensor's principal value of largest size. A coupling is the size of eQVzz/h, for the isotope's tabulated quadrupole moment Q (Stone, IAEA, INDC(NDS)-0833, 2021). A site's number counts its element's sites in the structure's order.", "Spin–orbit coupling is left out, which can move the gradients at and beside Sn. In our tests it moved some heavy elements' by next to nothing, and Bi's in Bi₂Se₃ by over half.", "The remaining notes are on the crystal's structure and ground state.", "The gap in r²SCAN is typically 20 to 30% too narrow, by our tests."], "values": {"sites": {"Sn": {"Vzz_1e21_V_per_m2": -11.0, "asymmetry": 0.06}, "P1": {"Vzz_1e21_V_per_m2": -10.1, "asymmetry": 0.43}, "P2": {"Vzz_1e21_V_per_m2": -10.1, "asymmetry": 0.36}, "P3": {"Vzz_1e21_V_per_m2": -5.93, "asymmetry": 0.41}, "O1": {"Vzz_1e21_V_per_m2": 14.3, "asymmetry": 0.29, "Vzz_axis": "at 22° to its shortest bond (to P)", "isotope": "17O", "quadrupole_coupling_size_MHz": 8.86, "highest_NQR_line_MHz": 2.61}, "O2": {"Vzz_1e21_V_per_m2": 7.39, "asymmetry": 0.03, "Vzz_axis": "towards a neighbouring P", "isotope": "17O", "quadrupole_coupling_size_MHz": 4.57, "highest_NQR_line_MHz": 1.37}, "O3": {"Vzz_1e21_V_per_m2": 10.7, "asymmetry": 0.03, "Vzz_axis": "towards a neighbouring P", "isotope": "17O", "quadrupole_coupling_size_MHz": 6.62, "highest_NQR_line_MHz": 1.98}, "O4": {"Vzz_1e21_V_per_m2": 13.4, "asymmetry": 0.42, "Vzz_axis": "at 24° to its shortest bond (to P)", "isotope": "17O", "quadrupole_coupling_size_MHz": 8.27, "highest_NQR_line_MHz": 2.4}, "O5": {"Vzz_1e21_V_per_m2": 9.32, "asymmetry": 0.05, "Vzz_axis": "towards a neighbouring P", "isotope": "17O", "quadrupole_coupling_size_MHz": 5.77, "highest_NQR_line_MHz": 1.73}, "O6": {"Vzz_1e21_V_per_m2": 8.6, "asymmetry": 0.07, "Vzz_axis": "towards a neighbouring P", "isotope": "17O", "quadrupole_coupling_size_MHz": 5.32, "highest_NQR_line_MHz": 1.6}, "O7": {"Vzz_1e21_V_per_m2": 13.4, "asymmetry": 0.37, "Vzz_axis": "at 23° to its shortest bond (to P)", "isotope": "17O", "quadrupole_coupling_size_MHz": 8.29, "highest_NQR_line_MHz": 2.42}}}, "structure": {"cell": {"a": 13.176, "b": 12.466, "c": 12.105}, "sites": [["Sn", "8f", 0, 0.2175, 0.0155], ["P", "8d", 0.2041, 0, 0], ["P", "8f", 0, 0.06, 0.2707], ["P", "16g", 0.1641, 0.0838, 0.6718], ["O", "8e", 0.25, 0.3689, 0.25], ["O", "8f", 0, 0.0886, 0.388], ["O", "8f", 0, 0.1389, 0.1794], ["O", "16g", 0.095, 0.0216, 0.7556], ["O", "16g", 0.1158, 0.1704, 0.6101], ["O", "16g", 0.1524, 0.1047, 0.9952], ["O", "16g", 0.2157, 0.0074, 0.3967]], "relaxed_in": "r²SCAN", "starting_structure": "a calculated one from the Alexandria database"}, "ground_state": {"method": "r²SCAN", "program": "dft", "energy_above_hull_meV_per_atom": 25, "magnetic_order": "none"}, "notes_on_the_results": {"notes": ["By Löwdin's projections, O1's p orbital along the axis of Vzz holds 1.47 electrons, and the two across it 1.81 each on average; O4's p orbital along the axis of Vzz holds 1.47 electrons, and the two across it 1.80 each on average; O7's p orbital along the axis of Vzz holds 1.47 electrons, and the two across it 1.80 each on average. These counts move charge from anions to cations, so they compare only between sites with like neighbours, and to about 0.03 electron. In our tests such counts followed large changes of a gradient, but not always those of about 10%."]}, "run_times": {"this_property": ["r²SCAN single point with electric field gradients (64 atoms, 36 k-points): 17 s on 16 vCPUs (AMD EPYC).", "r²SCAN single point (64 atoms, 36 k-points): 56 s on 16 vCPUs (Intel Xeon).", "Together these used 19 vCPU-minutes."]}}